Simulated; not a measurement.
{"defect": "a dangling bond on Si, backed by two C and one N", "passivant": "Sb in place of the Si", "place": "0.7 Å into the 4H-SiC from interface 2, 4H-SiC(11-20) under nitrided SiO₂", "stack": "nitrided SiO₂ on 4H-SiC(11-20)", "series": ["one dangling bond's passivants (at H164, a dangling bond on Si, backed by two C and one N) in a stack of nitrided SiO₂ on 4H-SiC(11-20), by the passivant", "Sb in place of the Si on the dangling bonds in a stack of nitrided SiO₂ on 4H-SiC(11-20)"], "model": "The clean cell has 251 atoms and is 10.7 × 10.1 Å in the plane. It repeats 15 Å of 4H-SiC and 12 Å of amorphous SiO₂, with no vacuum. In the plane the 4H-SiC has r²SCAN's lattice constant (a = 3.078 Å). The film is one small, fully bonded network of about 2.3 g/cm³, which stands in for the glass. Each face has seven Si–O and one C–Si bonds to the film, with six threefold N atoms in place of C. The cell is one of 48 networks that were annealed by switching bonds under a model of springs, with four H atoms on chosen sorts of site. The learned potential PET-MAD relaxed the lowest, and r²SCAN chose among eight for a low energy, a clean gap, a small field in the channel and a usual density. The cell was aged until 47 anneals and pushes with PET-MAD proposed nothing that r²SCAN put 0.01 eV lower. r²SCAN then relaxed its atoms and its period. A real interface has many local structures, and this is only one.", "method": "Plane-wave PAW DFT in our DFT code, with waves that fade out about a cutoff of 510 eV and end at 561, the one k-point (¼, ¼, ¼) and 0.01 eV of Gaussian smearing. The meta-GGA r²SCAN and the screened hybrid HSE06 each relaxed all the atoms, at a fixed lattice. The learned potential PET-MAD, which knows no charge, relaxed 12 starts of the bare defect and 16 with the passivant, and proposed their forms. Rough neutral single points, and then the relaxed states' orbitals, suggested which charges could be stable with the Fermi level between about -1.6 and 4.7 eV on HSE06's scale below. No charge past ±4 was tried, nor past ±2 in a cell that differs from the clean one only by an O atom or an added H. r²SCAN relaxed the likeliest forms, and any that were built by rule, with the charge +1, 0 or −1 when bare and +2, 0, −1 or −2 with the passivant. HSE06 relaxed the lowest of them, and further starts. Each charge's lowest state was then solved again with a free spin and a search for lower electronic states. A charge counts only if it stays at the defect, and its periodic images are removed by this study's own solution of Komsa and Pasquarello's model for layered dielectrics. The single points are only of the charges that HSE06 holds. So small a cell can't show a shallow level. A layer's band edges are calculated apart, in the same functional on a k-mesh, and lined up by the potential at its inner atoms. They are the bulk material's, and lack a thin layer's confinement, though a monolayer's are those of the lone sheet. A crystal's have r²SCAN's shift from spin–orbit coupling, which nothing else has, and a glass's lie in the tails of its bands. No energy has vibrations or temperature.", "known_errors": "Against 10 measured activation energies of H₂'s reaction with dangling bonds and of the H's loss, with zero-point terms, HSE06 was 0.35 eV off on average (16% of their size). That missed our marks, but beat predicting no change between like cases. The others' mean misses were: HISS 0.36 eV (17%), r²SCAN 0.39 eV (18%). At the Si and Ge of a channel, its barriers counted from H₂ in the gas were on average 0.33 eV too low (21%), and its energies to free an H atom 0.48 eV too high (18%). Some of the measured barriers count from H₂ dissolved in the oxide, which could move that first error by 0.1 eV (6%) either way. Those are all in Si, SiGe, SiC or SiO₂, and no other material's, passivant's or step's energy was checked. r²SCAN's anharmonic X–H stretches were on average 2.6% from 12 measured ones, some of them on free surfaces. That failed our check, as it did no better between like cases than predicting no change. Against 10 measured levels of dangling bonds at Si and SiC under SiO₂, HSE06 was 0.58 eV off on average (28% of the gap). That failed our check, as it did no better between like cases than predicting no change. On Si its +1/0 levels were on average 0.31 eV too low (28%), and its 0/−1 levels 0.13 eV too high (12%). On SiC those of a C adatom over a second-layer C, which may not be the measured centre, were 2.01 eV too high (62%). On the hollow site, which was tried afterwards, its +1/0 level was 0.43 eV too low (13%), and its 0/−1 level 0.92 eV too high (28%). Against 46 measured levels of main-group defects in bulk crystals, placed in the middle of such stacks' channels, HSE06 gave a value for 43, and was 0.13 eV off on average (7% of the gap). That missed our marks, but beat predicting no change between like cases. Against 24 measured levels of transition metals placed likewise, HSE06 was 0.18 eV off on average (13% of the gap). That passed our check. Against 9 measured levels in insulators, which are less surely assigned, HSE06 gave a value for 7, and was 0.54 eV off on average (8% of the insulator's calculated gap), mostly too low. That missed our marks, but beat predicting no change between like cases. Against 36 measured valence offsets at insulators, HSE06 was 0.73 eV off on average (36% of their size), mostly too low. That missed our marks, but beat predicting no change between like cases. HSE06's isotropic hyperfine couplings were a median of 22% from 9 measured ones. That missed our marks, but beat predicting no change between like cases. A 4×4 k-mesh moved r²SCAN's formation energies of seven defects by up to 0.03 eV (about 1%) in a stack on Si that is 12 Å wide, and a Si vacancy's by 0.18 eV (about 5%) in one of 11 Å. The search for forms had one round unless the method says two, and it can miss a lower one, above all in a glass. After one round, a harder search put some charge over 0.1 eV lower in r²SCAN in 18 of 70 random defects, by 0.55 eV on average (19% of those formation energies) and up to 1.3. After two, a third round did so in 8 of 50 others, by 0.47 eV on average (23% of those formation energies) and up to 1.0. A state with fewer than two unpaired electrons had our DFT code's light search for lower electronic states, and its standard one lowered none of 180 such states. In 139 defects, VASP's r²SCAN levels on the same structures differed by 0.02 eV on average (0.8% of the first layer's HSE06 gap). In 73 cases drawn at random, a wider search from another seed found a passivated form over 0.1 eV lower in r²SCAN for 21, by up to 3.44 eV (74% of its binding energy). In 69 cases, VASP's r²SCAN binding energy on the same structures differed by 0.03 eV on average (0.5%).", "notes": ["With the passivant: At a level outside the gap of 4H-SiC, one of the two charges would in time give its carrier to those bands. It stays at the defect here, since this thin cell's gap is wider or its own atoms hold it."], "conventions": "Edges, levels and orbitals count from each functional's own valence edge of 4H-SiC, where that layer comes nearest to the bare defect. A built-in field makes that edge vary with depth, which moves any energy that changes the charge. A binding energy is what it takes to remove the passivant, and a reaction energy is negative where passivation gives energy off. A solid element has its r²SCAN structure, a dense k-mesh, and no spin unless it's Cr, Mn, Fe, Co or Ni. An energy at an edge or at mid-gap has the Fermi level there in 4H-SiC, and each defect in its lowest held charge. Atoms keep their numbers in the clean stack, added ones follow those, and z runs across the layers. Each near atom is at its periodic image nearest the defect, so a bond may cross the cell's edge. An IAO charge is an atom's charge in our DFT code's intrinsic atomic orbitals.", "band_edges_eV": {"HSE06": {"4H-SiC": {"valence": 0.0, "conduction": 3.13}, "amorphous SiO₂": {"valence": -2.6, "conduction": 4.88}}, "HISS": {"4H-SiC": {"valence": 0.0, "conduction": 3.67}, "amorphous SiO₂": {"valence": -2.97, "conduction": 5.57}}, "TASK": {"4H-SiC": {"valence": 0.0, "conduction": 2.96}, "amorphous SiO₂": {"valence": -2.42, "conduction": 6.07}}, "r²SCAN": {"4H-SiC": {"valence": 0.0, "conduction": 2.6}, "amorphous SiO₂": {"valence": -2.16, "conduction": 4.2}}, "G₀W₀ from HSE06, in the bulk crystal, on HSE06's scale, with no like correction to the defect's levels": {"known_error": "G₀W₀'s edges aren't shown to be better than the hybrids'. It has no vertex terms or vibrations, its gap of Si is 1.41 eV, or 26% over the 1.12 measured at room temperature, and a start from r²SCAN made seven crystals' gaps 6 to 15% narrower.", "4H-SiC": {"valence": -0.68, "conduction": 3.01}}}, "reaction_energy_at_mid-gap_eV": {"exchanging atoms with rhombohedral Sb and Si": {"HSE06": 0.38, "HISS": 0.43, "r²SCAN": 0.37}}, "effect on the gap of 4H-SiC": {"bare, it has a deep level in the gap; with the passivant, it is neutral across the gap": ["HSE06", "HISS", "TASK", "r²SCAN"]}, "lowest_held_charges_as_the_Fermi_level_rises_through_that_gap": {"bare": {"HSE06": ["+1", "0", "−1"], "HISS": ["+1", "0", "−1"], "TASK": ["+1", "0", "−1"], "r²SCAN": ["+1", "0", "−1"]}, "passivated": {"HSE06": ["0"], "HISS": ["0"], "TASK": ["0"], "r²SCAN": ["0"]}}, "charge_transition_levels_eV": {"bare": {"+1/0": {"HSE06": 1.41, "HISS": 1.66, "TASK": 1.07, "r²SCAN": 0.93}, "0/−1": {"HSE06": 2.77, "HISS": 3.23, "TASK": 2.63, "r²SCAN": 2.37}}, "passivated": {"0/−1": {"HSE06": 3.95, "HISS": 4.42, "TASK": 3.73}, "−1/−2": {"HSE06": 4.03, "HISS": 4.47, "TASK": 3.81}}}, "agreement_of_the_functionals": {"all_give_the_reaction_with_the_elements_one_sign": true}, "bare_at_mid-gap_in_HSE06": [{"charge": "0", "net_spin_moment_mu_B": 1, "atoms": [{"atom": "Si1", "bonds_angstrom": {"N2": 1.78, "C20": 1.91, "C8": 1.935}, "bond_angles_degrees": [106.2, 108.5, 115.8], "iao_charge": 0.86, "iao_charge_in_the_clean_stack": 1.02}], "largest_move_of_a_host_atom_angstrom": {"within 5 Å": 0.01, "beyond": 0.01}, "hirshfeld_spins": {"Si1": 0.6}, "hyperfine_couplings_MHz": [{"atom": "Si1", "isotope": "Si-29", "isotropic": -722.8, "principal_values": [-861.8, -653.7, -652.9]}, {"atom": "C20", "isotope": "C-13", "isotropic": 35.4, "principal_values": [29.4, 29.8, 47.1]}, {"atom": "C8", "isotope": "C-13", "isotropic": 34.1, "principal_values": [28.0, 28.3, 46.1]}, {"atom": "Si21", "isotope": "Si-29", "isotropic": -26.0, "principal_values": [-31.3, -23.6, -23.0]}], "localised_orbitals": [{"eV": 0.82, "spin": "up", "filling": 1.0, "share_on_the_near_atoms": 0.86, "largest_shares": {"Si1": 0.5, "C20": 0.09, "C8": 0.08}}, {"eV": 3.35, "spin": "down", "filling": 0.0, "share_on_the_near_atoms": 0.79, "largest_shares": {"Si1": 0.46}}], "included_correction_for_periodic_images_eV": 0.0}], "passivated_in_HSE06": [{"charge": "0", "net_spin_moment_mu_B": 0, "atoms": [{"atom": "Sb252", "bonds_angstrom": {"N2": 2.086, "C20": 2.202, "C8": 2.216}, "bond_angles_degrees": [93.4, 96.2, 103.7], "iao_charge": 0.97}], "new_bonds_angstrom": {"N2–Sb252": 2.09, "C8–Sb252": 2.22, "C20–Sb252": 2.2}, "largest_move_of_a_host_atom_angstrom": {"within 5 Å": 0.15, "beyond": 0.05}, "included_correction_for_periodic_images_eV": 0.0, "near_atoms_angstrom": {"Sb252": [0.0, 0.0, 0.0], "N2": [0.08, 2.0, 0.59], "C20": [-0.77, -0.68, 1.95], "C8": [2.07, -0.72, 0.3], "Si11": [-1.51, 2.67, 0.46], "Si29": [-2.53, 0.0, 1.98], "Si7": [1.91, -2.65, 0.38], "Si19": [-0.7, -2.55, 1.96], "N6": [0.25, -3.24, 0.63], "Si176": [3.15, 0.13, -1.01], "O210": [-2.14, 2.34, -1.01], "Si17": [1.04, 2.5, 1.96], "O245": [0.72, -1.76, -2.81], "Si21": [2.81, -0.05, 1.95], "O229": [0.28, 0.72, -3.38], "Si33": [0.15, -0.03, 3.47], "O207": [-2.48, -2.49, -0.82]}}, {"charge": "−1", "net_spin_moment_mu_B": 1, "atoms": [{"atom": "Sb252", "bonds_angstrom": {"N2": 2.119, "C8": 2.233, "C20": 2.551}, "bond_angles_degrees": [84.4, 88.2, 104.7], "iao_charge": 0.66}], "new_bonds_angstrom": {"N2–Sb252": 2.12, "C8–Sb252": 2.23, "C20–Sb252": 2.55}, "largest_move_of_a_host_atom_angstrom": {"within 5 Å": 0.18, "beyond": 0.09}, "hirshfeld_spins": {"Sb252": 0.44, "C20": 0.08}, "hyperfine_couplings_MHz": [{"atom": "Sb252", "isotope": "Sb-121", "isotropic": -173.4, "principal_values": [-547.6, -517.0, 544.3]}, {"atom": "C20", "isotope": "C-13", "isotropic": 124.1, "principal_values": [117.0, 117.4, 137.7]}, {"atom": "C8", "isotope": "C-13", "isotropic": 34.4, "principal_values": [31.9, 32.4, 38.8]}, {"atom": "Si33", "isotope": "Si-29", "isotropic": -8.4, "principal_values": [-12.2, -6.6, -6.3]}], "localised_orbitals": [{"eV": 0.51, "spin": "down", "filling": 1.0, "share_on_the_near_atoms": 0.7, "largest_shares": {"C20": 0.29, "Sb252": 0.15, "N2": 0.13}}, {"eV": 3.42, "spin": "up", "filling": 1.0, "share_on_the_near_atoms": 0.76, "largest_shares": {"Sb252": 0.38, "C20": 0.11}}], "included_correction_for_periodic_images_eV": 0.05}, {"charge": "−2", "net_spin_moment_mu_B": 0, "atoms": [{"atom": "Sb252", "bonds_angstrom": {"N2": 2.15, "C8": 2.242}, "bond_angles_degrees": [103.4], "iao_charge": 0.37}], "new_bonds_angstrom": {"N2–Sb252": 2.15, "C8–Sb252": 2.24}, "largest_move_of_a_host_atom_angstrom": {"within 5 Å": 0.38, "beyond": 0.14}, "localised_orbitals": [{"eV": 0.68, "spin": "both", "filling": 1.0, "share_on_the_near_atoms": 0.69, "largest_shares": {"Sb252": 0.26, "C8": 0.22, "N2": 0.05, "C28": 0.05}}, {"eV": 1.48, "spin": "both", "filling": 1.0, "share_on_the_near_atoms": 0.69, "largest_shares": {"C20": 0.42, "N2": 0.09, "Sb252": 0.07}}, {"eV": 3.48, "spin": "both", "filling": 1.0, "share_on_the_near_atoms": 0.84, "largest_shares": {"Sb252": 0.4, "C20": 0.09, "Si176": 0.07}}], "included_correction_for_periodic_images_eV": 0.25}], "charges_tried_and_not_held_with_the_passivant": {"r²SCAN": {"+2": "a hole lay in the stack's own filled states, wholly or in part", "−1": "an electron lay in the stack's own empty states, wholly or in part"}}, "run_times": ["r²SCAN relaxation in our DFT code, 5 runs (250 to 251 atoms): 35 to 96 s each on 16 vCPUs (AMD EPYC).", "search of the defect's forms with the learned potential PET-MAD, 2 runs (250 atoms): 170 to 278 s each on 16 vCPUs (Intel Xeon).", "r²SCAN single point with a search for lower states in our DFT code, 4 runs (250 to 251 atoms): 76 to 328 s each on 16 vCPUs (AMD EPYC, Intel Xeon).", "r²SCAN rough single points on the proposed forms in our DFT code, 3 runs (250 atoms): 60 to 67 s each on 16 vCPUs (AMD EPYC, Intel Xeon).", "HSE06 relaxation in our DFT code (251 atoms): 246 s on 16 vCPUs (AMD EPYC).", "HSE06 single point with a search for lower states in our DFT code, 4 runs (250 to 251 atoms): 25 to 39 s each on one H200.", "HSE06 relaxation in our DFT code, 3 runs (250 atoms): 13 to 22 s each on one H200.", "HISS single point with a search for lower states in our DFT code, 4 runs (250 to 251 atoms): 39 to 83 s each on one H200.", "TASK single point with a search for lower states in our DFT code, 4 runs (250 to 251 atoms): 71 to 154 s each on 16 vCPUs (AMD EPYC).", "r²SCAN relaxation in our DFT code, 6 runs (250 atoms): 9 to 28 s each on one H100.", "r²SCAN single point with a search for lower states in our DFT code, 2 runs (250 atoms): 11 s each on one H100.", "HSE06 relaxation in our DFT code, 3 runs (250 atoms): 15 to 25 s each on one H100.", "HSE06 single point with a search for lower states in our DFT code, 3 runs (250 atoms): 29 to 41 s each on one H100.", "HISS single point with a search for lower states in our DFT code, 3 runs (250 atoms): 45 to 81 s each on one H100.", "TASK single point with a search for lower states in our DFT code, 3 runs (250 atoms): 12 to 20 s each on one H100."]}